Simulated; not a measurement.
{"formula": "Lu3Pt4", "space_group": "R-3", "property": "plasma frequency and Fermi velocity", "method": {"name": "r²SCAN", "program": "The DFT code and BoltzTraP2 26.3.1", "known_error": "In our tests on 28 metals, its plasma frequencies missed the measured ones by 13% in the median and were mostly too high, most of all in the magnets Fe and FeSn, at 1.7 and 2.6 times the measured."}, "notes": ["BoltzTraP2 interpolated the bands from 442 irreducible k-points. The sums over the Fermi surface are at 300 K, without spin–orbit coupling. The plasma frequency is Drude's, unscreened. All electrons are taken to have one mean free path λ, which isn't calculated. Correlations that make electrons heavier are left out."], "values": {"plasma_frequency_eV": 3.2, "rms_fermi_velocity_1e5_m_per_s": 4.79, "resistivity_times_mean_free_path_1e-16_ohm_m2": 24.8, "lowest_plasma_frequency_eV": 3.16, "highest_plasma_frequency_eV": 3.29, "resistivity_times_mean_free_path_along_best_axis_1e-16_ohm_m2": 22.7, "resistivity_times_mean_free_path_along_worst_axis_1e-16_ohm_m2": 26.0}, "structure": {"cell": {"a": 12.877, "c": 5.644}, "sites": [["Lu", "18f", 0.0422, 0.2111, 0.2357], ["Pt", "3a", 0, 0, 0], ["Pt", "3b", 0, 0, 0.5], ["Pt", "18f", 0.0518, 0.2696, 0.719]], "relaxed_in": "r²SCAN", "starting_structure": "a calculated one from the Materials Project"}, "ground_state": {"method": "r²SCAN", "program": "dft", "energy_above_hull_meV_per_atom": 0, "magnetic_order": "none"}, "notes_on_the_results": {"notes": ["The plasma frequency is 3.16 eV in the ab plane and 3.29 along c, with a root mean square of 3.20. On their own k-mesh, these sums have 0.33 states per eV and atom at the Fermi level.", "The resistivity times λ is 26.0 × 10⁻¹⁶ Ω m² in the ab plane and 22.7 along c, with a harmonic mean of 24.8."]}, "run_times": {"this_property": ["r²SCAN single point with band energies, 5 runs (14 atoms, 175 k-points): from 13 s (bands at 62 k-points) to 59 s (bands at 320 k-points) on 16 vCPUs (AMD EPYC), summing to 3.2 min.", "BoltzTraP2, band interpolation and Boltzmann transport, 3 runs (14 atoms, 6 bands): from 3 s (62 irreducible k-points) to 5 s (442 irreducible k-points) on 4 vCPUs (AMD EPYC), summing to 12 s.", "Together these used 52 vCPU-minutes."]}}